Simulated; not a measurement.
{"subject": "InGaZnO₄ with Sb on 25% of the Ga sites (3.1×10²¹ cm⁻³)", "series": ["Dopants on 25% of the Ga sites of InGaZnO₄ (3.1×10²¹ cm⁻³)", "Sb on Ga in InGaZnO₄"], "host": {"name": "InGaZnO₄", "space_group": "R3m", "conventional_vectors_ang": {"a": [-1.655, 2.867, 0.0], "b": [3.311, 0.0, 0.0], "c": [0.0, 0.0, -25.765]}, "about": "Its lattice was relaxed beforehand in our DFT code, with r²SCAN. It's a crystal with its Ga and Zn in separate layers. Real IGZO has those mixed, and in transistors is mostly amorphous.", "conduction_edge_at": "Γ", "valence_edge_at": "0.33 of the way from Γ to Z"}, "cell": {"about": "One neutral dopant in a periodic cell with the undoped lattice, so the dopants form an ordered array, all of them substitutional, with no pairs, clusters or compensating defects. It doesn't show whether so much can be dissolved, or how much of it would be active in a real sample. In particular, one neutral dopant can't form a negative DX centre by taking another's electron.", "formula": "Zn4In4Ga3O16Sb", "nearest_dopants_apart_ang": 6.6, "vectors_ang": [[-3.311, 5.734, 0.0], [6.621, 0.0, 0.0], [0.0, -3.823, -8.588]]}, "structure": {"method": "r²SCAN in VASP 6.6.1 (our patched build), on a k-mesh of 4×4×4, shifted off Γ, with our own optimiser. PBEsol first relaxed 6 starts with no symmetry in a cell of 63 atoms: the dopant on its site, with its neighbours moved out or in, with a bond broken in either of two ways, and shaken. r²SCAN then relaxed the lowest few there, each with the symmetry that it nearly had, and the best once more with no symmetry and a bond stretched. That search was repeated in a cell of 28 atoms, where free electrons cost more, and its best form, if new, was tried too. The lowest, and up to five others that might be lower at this concentration, were then relaxed in this cell. A form with less symmetry is taken only if it's lower by about 0.03 eV. In r²SCAN, a dopant whose valence differs from the replaced atom's began with a moment, and unless one is given lost it, or was lower without it. A hybrid's own relaxation, which wasn't run, might trap a carrier that this leaves free.", "known_error": "The search can miss a lower form for a dopant with two or more spare electrons. ", "site": "Ga site, beside 5 O", "point_group": "m", "keeps_the_site's_symmetry": false, "dopant's_move_ang": 0.49, "bonds_ang": ["O 1.911", "O 1.911", "O 2.108", "O 2.127", "O 3.019"], "the_replaced_atom's_bonds_ang": ["O 1.911", "O 1.911", "O 1.911", "O 1.954", "O 1.971"], "atoms_near_the_dopant_ang": ["Sb 0.000 0.000 0.000", "O 1.824 0.571 -0.017", "O 0.418 -1.865 -0.017", "O 0.343 -0.198 2.071", "O 0.290 -0.167 -2.101", "O -2.615 1.510 0.033", "Ga -3.043 -0.271 0.043", "Ga -1.286 2.771 0.043", "Zn -1.398 0.807 -2.600"], "other_forms": [{"energy_over_it_eV": 0.8, "site": "Ga site, beside 5 O", "point_group": "3m", "keeps_the_site's_symmetry": true, "dopant's_move_ang": 0.11, "bonds_ang": ["O 2.055", "O 2.074", "O 2.074", "O 2.074", "O 2.333"]}]}, "lattice_strain": {"method": "r²SCAN in VASP 6.6.1 (our patched build): the doped cell's stress, less the undoped cell's and corrected for the plane waves' cutoff and the forces left on its atoms, over the host's stiffness. This is the strain that would free the cell, to first order, averaged over the dopant's orientations. It includes the free carriers' own effect. The bands below are at the undoped lattice, and the gap's further change is the undoped host's under this strain, in r²SCAN.", "known_error": "Against measured lattices, for 17 dopants in Si, Ge, diamond, GaAs, GaSb and two oxides, the median error in the strain over the dopants' density was 0.25 Å³, or 9%, with every sign right, which passed our check. In those oxides, Nb's in SrTiO₃ was 1% too large, and Sn's in In₂O₃ 37% too small. It has no layered host.", "mean_linear_strain_percent": 0.795, "by_axis_percent": {"across c": 1.052, "along c": 0.281}, "linear_strain_over_the_dopants'_density_ang3": 2.59, "gap's_further_change_eV": -0.079}, "bands": {"method": "Each method is a self-consistent run in VASP 6.6.1 (our patched build) on the structure above, with a Gaussian smearing of 0.08 eV and no spin–orbit coupling. Our own script unfolds its orbitals by projecting them on the host's Bloch states. A doped cell's band edge is where most of the weight of the host's edge state has gone, so the dopant's own states may lie in the gap beyond it. Where the dopant splits degenerate states, an edge or valley is the mean of those that fold onto one k-point of the cell. Changes are from the same cell with no dopant, and an edge's own shift is against the mean potential at the cores of the host's atoms beyond the dopant's neighbours. A share on an atom is that of the weight within all the atoms' spheres. Carriers count as free where over half of their orbital (or 35%, if that gives a whole number of them) lies on the host's few states nearest the edge, or nearly all on its nearest dozen, and the edge itself holds some. Two filled orbitals that share one such state evenly count as one. The plane waves reach 430 eV, with the PAW files Ga_d_GW, In_d_GW, O_GW, Sb_GW and Zn_GW. The array folds host states near the conduction edge onto each other, and the dopant's self-consistent potential mixes them. The scattering potential is the root-mean-square matrix element between those that first become nearly level, about 2.69 eV from the edge and 1.12 Å⁻¹ apart, times the cell's volume. Where a second band is nearly level at the same wavevector, the mean includes the element with it too, which may be zero by symmetry. In the Born approximation the rate of scattering between them goes as its square. It isn't a mobility, and says nothing of scattering between other states. It's left out where the dopant mixes them strongly with further levels. Levels are from the doped cell's valence edge, and their ranges are over the k-points that were run. The dopant's own are the states with over a quarter of their weight on it, within the energies that were looked at.", "known_error": "Which of a dopant's carriers are bound, and its own levels, weren't checked against measurements, and one dopant in a cell can't be a mixture of charge states. Mo on 6.25% of In₂O₃'s In sites has no free electrons here in HSE06, though measured Mo-doped films have 2 to 5×10²⁰ cm⁻³. In our tests on F in ZnO and Al in Si, a cutoff of 620 eV with finer grids moved the meta-GGAs' change of gap, Fermi level and mass by at most 1%. For Al in 54 atoms of Si, a finer k-mesh moved HSE06's by 3%, 1% and under 1%. The array's shape matters. For 147 dopants in two shapes of cell, scaled to one concentration, r²SCAN's change of gap differed by a median of 0.012 eV (28% of it), and for one in ten by over 0.04 eV, or more than its own size. ", "HSE06, a screened hybrid": {"k_mesh": "3×3×3, through Γ", "spin": "It was run without spin.", "outcome": "It gives no free carriers.", "undoped_gap_eV": 2.996, "gap_change_eV": 0.924, "conduction_edge": {"shift_eV": 0.884, "weight_kept_percent": 67, "on_the_dopant_percent": 8.9, "split_between": [{"shift_eV": -2.943, "weight_percent": 11}, {"shift_eV": 0.884, "weight_percent": 67}]}, "valence_edge": {"shift_eV": -0.041, "weight_kept_percent": 80, "on_the_dopant_percent": 0.6, "split_between": [{"shift_eV": -0.092, "weight_percent": 38}, {"shift_eV": 0.009, "weight_percent": 40}]}, "gap_between_the_cell's_filled_and_empty_bands_at_the_k_points_run_eV": 3.272, "scattering_potential_for_electrons_eV_ang3": 74.0, "impurity_bands_in_the_gap": [{"mean_eV": 0.08, "range_eV": [-0.05, 0.17], "filled_percent": 100, "on_the_dopant_percent": 0, "on_its_neighbours_percent": 44, "can_hold_electrons": 2}, {"mean_eV": 0.55, "range_eV": [0.09, 0.65], "filled_percent": 100, "on_the_dopant_percent": 31, "on_its_neighbours_percent": 46, "can_hold_electrons": 2}], "dopant's_own_levels": [{"shell": "p", "range_at_its_few_k_points_eV": [0.48, 0.65], "on_the_dopant_percent": 31}], "energies_looked_at_eV": [-1.1, 7.4], "notes": ["The cell's own gap is narrower than that between these edges, since other states lie between them.", "Its k-mesh is too coarse to give a wide band's mean level or filling, and may part one such band into several entries."]}, "r²SCAN, a meta-GGA": {"k_mesh": "6×6×6, shifted off Γ", "spin": "It was run without spin.", "outcome": "It gives no free carriers.", "undoped_gap_eV": 1.748, "gap_change_eV": 0.961, "conduction_edge": {"shift_eV": 0.929, "weight_kept_percent": 63, "on_the_dopant_percent": 9.6, "split_between": [{"shift_eV": -2.118, "weight_percent": 10}, {"shift_eV": 0.929, "weight_percent": 63}]}, "valence_edge": {"shift_eV": -0.032, "weight_kept_percent": 79, "on_the_dopant_percent": 2.0, "split_between": [{"shift_eV": -0.143, "weight_percent": 7}, {"shift_eV": -0.068, "weight_percent": 36}, {"shift_eV": -0.002, "weight_percent": 43}]}, "gap_between_the_cell's_filled_and_empty_bands_at_the_k_points_run_eV": 2.466, "scattering_potential_for_electrons_eV_ang3": 69.0, "impurity_bands_in_the_gap": [{"mean_eV": 0.17, "range_eV": [0.03, 0.24], "filled_percent": 100, "on_the_dopant_percent": 24, "on_its_neighbours_percent": 44, "can_hold_electrons": 2}], "dopant's_own_levels": [{"shell": "p", "lies": "in the conduction band", "mean_eV": 3.69, "range_eV": [3.06, 4.51], "filled_percent": 0, "on_the_dopant_percent": 36}], "energies_looked_at_eV": [-1.2, 6.2], "notes": ["The cell's own gap is narrower than that between these edges, since other states lie between them."]}, "TASK, a meta-GGA made for band gaps": {"k_mesh": "6×6×6, shifted off Γ", "spin": "It was run without spin.", "outcome": "It gives no free carriers.", "undoped_gap_eV": 2.669, "gap_change_eV": 0.847, "conduction_edge": {"shift_eV": 0.819, "weight_kept_percent": 69, "on_the_dopant_percent": 7.2, "split_between": [{"shift_eV": -3.046, "weight_percent": 7}, {"shift_eV": 0.819, "weight_percent": 69}]}, "valence_edge": {"shift_eV": -0.028, "weight_kept_percent": 82, "on_the_dopant_percent": 1.6, "split_between": [{"shift_eV": -0.068, "weight_percent": 39}, {"shift_eV": 0.009, "weight_percent": 43}]}, "gap_between_the_cell's_filled_and_empty_bands_at_the_k_points_run_eV": 3.338, "conduction_band_at_the_level_that_one_electron_for_each_dopant_would_reach": {"slope_over_the_undoped_band's": 0.93, "at_each_pair_of_k_points": [0.92, 0.95], "with_only_the_seven_nearest_put_down_to_the_array": 0.91, "with_the_array's_own_slowing": 0.69, "weight_kept_percent": 55, "on_the_dopant_percent": 8.0, "mostly_in_its_shell": "p", "on_the_replaced_atom_when_undoped_percent": 4.8}, "scattering_potential_for_electrons_eV_ang3": 75.0, "impurity_bands_in_the_gap": [{"mean_eV": 0.11, "range_eV": [0.02, 0.18], "filled_percent": 100, "on_the_dopant_percent": 23, "on_its_neighbours_percent": 44, "can_hold_electrons": 2}], "dopant's_own_levels": [{"shell": "p", "lies": "in the conduction band", "mean_eV": 4.18, "range_eV": [3.55, 4.96], "filled_percent": 0, "on_the_dopant_percent": 39}], "energies_looked_at_eV": [-1.1, 7.0], "notes": ["The cell's own gap is narrower than that between these edges, since other states lie between them."]}, "LAK, a meta-GGA made for gaps and bonding": {"k_mesh": "6×6×6, shifted off Γ", "spin": "It was run without spin.", "outcome": "It gives no free carriers.", "undoped_gap_eV": 1.981, "gap_change_eV": 0.94, "conduction_edge": {"shift_eV": 0.908, "weight_kept_percent": 65, "on_the_dopant_percent": 9.3, "split_between": [{"shift_eV": -2.337, "weight_percent": 10}, {"shift_eV": 0.908, "weight_percent": 65}]}, "valence_edge": {"shift_eV": -0.032, "weight_kept_percent": 77, "on_the_dopant_percent": 2.4, "split_between": [{"shift_eV": -0.143, "weight_percent": 9}, {"shift_eV": -0.068, "weight_percent": 34}, {"shift_eV": -0.003, "weight_percent": 43}]}, "gap_between_the_cell's_filled_and_empty_bands_at_the_k_points_run_eV": 2.67, "scattering_potential_for_electrons_eV_ang3": 68.0, "impurity_bands_in_the_gap": [{"mean_eV": 0.18, "range_eV": [0.03, 0.25], "filled_percent": 100, "on_the_dopant_percent": 25, "on_its_neighbours_percent": 44, "can_hold_electrons": 2}], "dopant's_own_levels": [{"shell": "p", "lies": "in the conduction band", "mean_eV": 3.86, "range_eV": [3.15, 4.67], "filled_percent": 0, "on_the_dopant_percent": 37}], "energies_looked_at_eV": [-1.1, 6.4], "notes": ["The cell's own gap is narrower than that between these edges, since other states lie between them."]}, "agreement": "The methods agree on the number of free carriers. At the undoped lattice the gap widens in HSE06, r²SCAN, TASK and LAK."}, "run_times": ["PBEsol relaxation of a doped cell in VASP, 12 runs (28 to 63 atoms): 69 to 556 s each on 8 vCPUs (AMD EPYC).", "r²SCAN relaxation of a doped cell in VASP, 9 runs (28 to 63 atoms): 1,179 to 5,330 s each on 32 vCPUs (AMD EPYC, Intel Xeon).", "r²SCAN relaxation of a doped cell in VASP, 5 runs (28 atoms): 841 to 3,707 s each on 16 vCPUs (AMD EPYC).", "r²SCAN relaxation of a doped cell in VASP (28 atoms): 2,193 s on 8 vCPUs (AMD EPYC).", "r²SCAN bands of the doped cell in VASP (28 atoms): 1,086 s on 16 vCPUs (AMD EPYC).", "r²SCAN stress of the doped cell in VASP (28 atoms): 1,707 s on 16 vCPUs (AMD EPYC).", "r²SCAN stress of the undoped cell in VASP (28 atoms): 1,023 s on 16 vCPUs (AMD EPYC).", "r²SCAN bands of the undoped cell in VASP (28 atoms): 681 s on 16 vCPUs (AMD EPYC).", "TASK bands of the doped cell in VASP (28 atoms): 1,014 s on 16 vCPUs (AMD EPYC).", "TASK bands of the undoped cell in VASP (28 atoms): 800 s on 16 vCPUs (Intel Xeon).", "LAK bands of the doped cell in VASP (28 atoms): 1,040 s on 16 vCPUs (AMD EPYC).", "LAK bands of the undoped cell in VASP (28 atoms): 643 s on 16 vCPUs (AMD EPYC).", "HSE06 bands of the doped cell in VASP (28 atoms): 4,678 s on 32 vCPUs (AMD EPYC).", "HSE06 bands of the undoped cell in VASP (28 atoms): 2,366 s on 32 vCPUs (AMD EPYC)."]}